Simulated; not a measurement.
{"formula": "SrVO3", "space_group": "P-1", "property": "magnetic ground state among collinear orders", "method": {"name": "r²SCAN+U (U = 1 eV on V)", "program": "dft", "known_error": "On oxides and halides with a U in our tests, it told rightly whether a magnet has a net moment or is an antiferromagnet in 158 of 184, missed measured ordered moments by 0.3 μB on average, and gave an order to 10 of 11 that really have none. Its competing phases and elements may have used any of our builds. Put on one zero, their energies agreed within 0.13 meV per atom in nine of ten, but about one magnetic run in fifty ended in another state."}, "notes": ["The moments are spins alone, and a site's is that within a sphere whose radius is about 0.4 of its atom's shortest bond.", "A label such as O2 counts that element's sites, in the structure's order.", "A U can give moments to a compound with one d electron that really has none, as it does the metal SrVO₃, and VO₂, whose ions really pair."], "caution": "Some of these results are doubtful; see the notes after them.", "values": {"magnetic_order": "antiferromagnetic", "kind_of_order_is_decided_in_this_method": true, "net_moment_μB_per_formula_unit": 0.0, "site_moments_μB": {"V": [0.68, -0.68], "O2": [0.06, -0.06]}, "list_of_orders": [{"order": "the ground state's order (spins opposed in all of the V–V pairs at 2.84 Å, none at 2.89 Å, none at 4.83 Å and all at 5.25 Å)", "energy_meV_per_magnetic_atom": -5.9}, {"order": "spins opposed in all of the V–V pairs at 2.84 Å, none at 2.89 Å, none at 4.83 Å and none at 5.25 Å", "energy_meV_per_magnetic_atom": -5.9}, {"order": "spins opposed in all of the V–V pairs at 2.84 Å, none at 2.89 Å, all at 4.83 Å and all at 5.25 Å", "energy_meV_per_magnetic_atom": -5.8}, {"order": "spins opposed in all of the V–V pairs at 2.84 Å, none at 2.89 Å, all at 4.83 Å and none at 5.25 Å", "energy_meV_per_magnetic_atom": -5.7}, {"order": "parallel spins", "energy_meV_per_magnetic_atom": 0}]}, "structure": {"cell": {"a": 5.158, "b": 5.398, "c": 5.732, "alpha": 112.85, "beta": 99.1, "gamma": 91.74}, "sites": [["Sr", "2i", 0.2283, 0.331, 0.1823], ["V", "2i", 0.2568, 0.9654, 0.5841], ["O", "2i", 0.0071, 0.7716, 0.2935], ["O", "2i", 0.2575, 0.8563, 0.8266], ["O", "2i", 0.4653, 0.2469, 0.5717]], "relaxed_in": "r²SCAN+U (U = 1 eV on V)", "starting_structure": "a calculated one from the Alexandria database"}, "ground_state": {"method": "r²SCAN+U", "program": "dft", "energy_above_hull_meV_per_atom": 80}, "notes_on_the_results": {"notes": ["By their coarse meshes of k-points, the list's energies can be several meV off.", "The crystal lies 80 meV per atom above another structure of this formula, one built by analogy with a form of CaVO₃, in space group Cmmm.", "Another structure of this formula, a measured one (COD 1512117) in space group Pm-3m, lies 68 meV per atom below the crystal.", "Spins are opposed in all of the V–V pairs at 2.76 Å and in none at 2.89 Å. The spins form alternating (102) layers, 2.2 Å apart.", "This is the lowest state found from 17 collinear starts. The list's distances and energies, per V, are from rougher runs with fewer k-points, on the structure relaxed from parallel spins. With the two compared states relaxed and with the full k-points, this state lies 16.6 meV per V below parallel spins. The list leaves out further states, from −1.8 up.", "This order ends lower than in the list, after a relaxation that strains the crystal by up to 1.4% and shifts atoms by up to 0.05 Å.", "The electrons with a U may settle in several states, and this is the lowest that a search found in this cell."]}}